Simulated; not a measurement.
{"formula": "MnFe2", "space_group": "Immm", "property": "Bader charges", "method": {"name": "r²SCAN, with Bader's analysis of the density", "program": "our DFT code", "known_error": "In our tests on over 100 crystals, our DFT code's and VASP's mean charges of an element differed by 0.01 e in the median, and by about 0.3 e at most, in perchlorates, where our DFT code's match a calculation with all the electrons."}, "notes": ["A Bader charge is not an oxidation state: in a salt it's usually smaller, and in an alloy it also counts how the atoms share the space.", "Our own script averages the atoms' charges, and gives any maximum of the density on a bond between two like atoms of a non-metal or metalloid to those atoms.", "Electrons between the atoms, as in an electride, count as an atom's unless the density has a maximum there.", "The remaining notes are on the crystal's structure and ground state.", "r²SCAN puts the magnetic metals Cr, Fe and Co too low in energy beside many of their compounds, so one that has been made can seem unstable, most of all where that element is among its competing phases.", "A non-collinear magnetic order, of which none was calculated, may be lower.", "r²SCAN can give a metal moments that are too large, or that the real one lacks, and can choose the wrong order.", "r²SCAN's large moments on Mn made several metals' volumes over 5% too large in our tests."], "caution": "The crystal's structure or ground state is in some doubt; see the notes after the results.", "structure": {"cell": {"a": 2.554, "b": 3.865, "c": 7.582}, "sites": [["Mn", "2a", 0, 0, 0], ["Fe", "4i", 0, 0, 0.3384]], "relaxed_in": "r²SCAN", "starting_structure": "a calculated one from the Alexandria database"}, "values": {"mean_charges_e": {"Mn": 0.24, "Fe": -0.12}, "mean_basin_volumes_Å3": {"Mn": 11.9, "Fe": 12.8}}, "ground_state": {"method": "r²SCAN", "program": "our DFT code", "energy_above_hull_meV_per_atom": 140, "magnetic_order": "antiferromagnetic"}, "notes_on_the_results": {"notes": ["The remaining notes are on the crystal's structure and ground state.", "In its magnetic order, a distortion shifts atoms by up to 0.02 Å, which is averaged out in the structure that is given."]}, "run_times": {"this_property": ["Our DFT code, r²SCAN single point with Bader charges (12 atoms, 1,296 k-points, spin-polarised): 58 s on 16 vCPUs (AMD EPYC)."]}}